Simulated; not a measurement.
{"step": "AlHI2* → AlI2* + H*", "face": "NiAl(100)", "about": "Part of a network of reactions for the thermal atomic layer deposition of NiAl on itself. The slab was cut from the crystal at rev-vdW-DF2's lattice (a = 2.881 Å), and is 8.6 Å thick, with its lowest 57% of atoms held and Al outermost. In rev-vdW-DF2 its surface energy is 26% above that of the lowest face that was tried, (110), at chemical potentials midway between those of the film's equilibria with its two neighbouring solids. In rev-vdW-DF2's tests of this slab with Cl, CO and an adatom, a finer k-mesh than the energies' moved an energy of adsorption by up to 0.02 eV (1.4%), a wider cell (where the site was the same) by 0.007 eV (0.4%), and more held layers by 0.03 eV (1.9%), where the percentages are of those energies' mean size.", "method": "Plane-wave PAW DFT in our DFT code. rev-vdW-DF2 made the structures and vibrations, from starts that learned potentials proposed, and r²SCAN+rVV10, optB88-vdW and RPBE are single points on those structures. optB88-vdW is close kin to rev-vdW-DF2, so their agreement shows little, and RPBE has no dispersion, so it binds large fragments too weakly. A star marks what is adsorbed. Each fragment is alone in its cell on a clean face, where a film that grows is crowded and rough. Energies are electronic, with no zero-point energy unless they say so. The slab is Al48Ni36, with its lowest 48 atoms held, in a cell of 1.00 nm² by 27.5 Å, with a dipole correction. Its k-mesh is 2×2 shifted for structures and 3×3 shifted for energies, which are extrapolated from a Gaussian smearing of 0.2 eV. Each energy had a search for lower electronic states. rev-vdW-DF2's also tested for a magnet, and the other methods have spin only where it found one. Wavenumbers are with the slab held still, so by the reduced mass the stretch of a bond to one of its atoms is too low, by up to about half where that atom is much the lighter. Reactants and products are each at their lowest found, and apart, from runs that aren't among those timed here. Free molecules and solids were relaxed in rev-vdW-DF2 too, in cells and meshes of their own, and each method has one cutoff for them and the slab. Atoms count as bonded within 1.22 times the sum of their covalent radii plus 0.1 Å, and hollows of different stacking aren't told apart.", "search": "The learned potential PET-MAD began 18 scans and 40 guesses with the bonds half made, and refined the lowest, which it also tried at 24 other places. Another learned potential climbed from 32 copies of the lowest tops. DFT tried 2 of the lowest paths, and a lower one may exist. Moves between sites and conformers are taken to be faster than the step. One calculator jumped between all these structures, which is the likely cause of any warning on its trajectory's energy.", "known_errors": ["Against 15 barriers of small molecules on Ru, Rh, Ir and NiAl, derived from measurements (three are those of functionals that match molecular beams, one of them RPBE), the mean absolute error was 0.41 eV (46% of the mean size) in rev-vdW-DF2, 0.50 (55%) in r²SCAN+rVV10, 0.35 (39%) in optB88-vdW and 0.16 (18%) in RPBE. On average rev-vdW-DF2 put the 7 from the gas 0.56 eV (77%) too low, the 5 splittings on the surface 0.29 eV (31%) too low and the 3 recombinations 0.28 eV (22%) too high. In rev-vdW-DF2, 29 differences between them of over 0.2 eV (0.87 on average) were 58% off, and 86% had the right sign. So rev-vdW-DF2 missed our pass mark (0.2 eV and 25%, with differences under 50% off and 85% right in sign). RPBE met it. Trends between faces are barely tested. No measured case had a halogen, a precursor or a large ligand, or was on Mo or a silicide.", "In all 26 whole reactions that were checked against tabulated enthalpies (of metal halides, carbonyls and RuO₄), all four methods put the way from the gaseous precursor to the film too far uphill, by a mean 1.6 to 1.9 eV a molecule (47% to 57% of the mean size). Their spread doesn't show this error, and how it's shared among the steps is unknown.", "A random 162 steps were searched again on PET-MAD alone, about three times as hard and from another seed. In rev-vdW-DF2 its top was over 0.1 eV lower (about 14% of a typical barrier) in 24, and that much higher in 11. Only 10 of the lower ones were converged saddles that lead to the products, and those were at most 0.5 eV lower.", "As a test of the program alone, VASP made r²SCAN+rVV10 single points on the same structures for 1099 steps of smaller fragments without spin. Its barriers differed from our DFT code's by a mean 0.004 eV (0.6% of their mean size), and by at most 0.03."], "outcome": "The top is a saddle that was converged on DFT's forces, with a negative curvature along its mode. DFT relaxations from its two sides gave the structures before and after it. Those could stop at 0.05 eV/Å, so either may be a shelf and no true minimum.", "top_above_the_reactants_eV": {"rev-vdW-DF2": 0.34, "r²SCAN+rVV10": 0.37, "optB88-vdW": 0.35, "RPBE": 0.17, "range": "0.20 eV, 65% of their mean size (0.03 eV without RPBE)"}, "top_above_the_free_molecule_eV": {"rev-vdW-DF2": -2.59, "r²SCAN+rVV10": -2.71, "optB88-vdW": -2.62, "RPBE": -1.8, "range": "0.91 eV, 37% of their mean size (0.12 eV without RPBE)", "signs": "agree"}, "rates": {"about": "By transition-state theory, at kT/h over the highest in free energy of the top and the two sides, with no tunnelling, diffusion or count of equivalent paths. Where two fragments meet, a constant is per site, and is to be multiplied by both coverages. The adsorbate's atoms vibrate harmonically on a rigid slab, with imaginary modes and those under 50 cm⁻¹ raised to that, which understates the entropy of what is loosely bound.", "°C": [200, 300, 400], "forward": {"rev-vdW-DF2_zero_point_change_to_the_top_eV": -0.02, "rev-vdW-DF2_prefactor_over_the_top_at_300_°C_per_s": "4.3e+12", "log10_rate_constant_per_s": {"rev-vdW-DF2": [9.3, 9.9, 10.3], "r²SCAN+rVV10": [8.9, 9.6, 10.0], "optB88-vdW": [9.1, 9.8, 10.2], "RPBE": [11.1, 11.4, 11.6], "range": [2.2, 1.8, 1.6], "range_without_RPBE": [0.4, 0.3, 0.3]}}, "backward": {"rev-vdW-DF2_zero_point_change_to_the_top_eV": -0.01, "rev-vdW-DF2_prefactor_over_the_top_at_300_°C_per_s": "1.4e+12", "log10_rate_constant_per_s": {"rev-vdW-DF2": [7.4, 8.2, 8.8], "r²SCAN+rVV10": [8.0, 8.7, 9.2], "optB88-vdW": [7.3, 8.2, 8.8], "RPBE": [9.7, 10.1, 10.4], "range": [2.4, 1.9, 1.6], "range_without_RPBE": [0.7, 0.5, 0.4]}}, "from_the_gas": {"about": "Of an ideal gas that is trapped at every collision, and then either leaves or takes this step, on 15 sites a nm².", "collisions_per_site_and_s_at_10_Pa": [4800.0, 4400.0, 4000.0], "log10_chance_per_collision": {"rev-vdW-DF2": [0.0, 0.0, 0.0], "r²SCAN+rVV10": [0.0, 0.0, 0.0], "optB88-vdW": [0.0, 0.0, 0.0], "RPBE": [0.0, 0.0, 0.0], "range": [0.0, 0.0, 0.0], "range_without_RPBE": [0.0, 0.0, 0.0]}}}, "in_rev-vdW-DF2": {"apart": {"AlHI2*": "Al to 1 Al; I to 1 Al (×2)", "AlI2*": "Al to 2 Al; I to 1 Al (×2)", "H*": "H to 1 Al"}, "along_the_path": {"before": {"eV_against_the_top_on_the_structures_mesh": -0.14, "parting_Al1–H2_Å": 1.83, "bonded": "Al to 3 Al; H to 1 Al; I to 1 Al"}, "top": {"eV_against_the_top_on_the_structures_mesh": 0.0, "parting_Al1–H2_Å": 2.62, "bonded": "Al to 2 Al; H to 1 Al; I to 1 Al"}, "after": {"eV_against_the_top_on_the_structures_mesh": -0.03, "parting_Al1–H2_Å": 3.29, "bonded": "Al to 2 Al; H to 1 Al; I to 1 Al"}}, "at_the_top": {"bonds_to_the_slab_Å": {"Al1–Al(s)": [2.65, 2.65], "H2–Al(s)": [1.62], "I3–Al(s)": [2.7]}, "own_bonds_Å": {"Al1–I3": 2.82, "Al1–I4": 2.52}, "bader_charge_e": -1.33, "bader_charges_e": {"Al1": 0.81, "H2": -0.71, "I3": -0.71, "I4": -0.7}, "work_function_eV": {"clean": 4.22, "with_it": 4.9}, "largest_move_of_a_slab_atom_Å": 0.11, "wavenumbers_cm-1": "62i 20 27 41 63 85 99 191 310 363 530 1662", "structure_Å": "Al1 0.00 0.00 2.19; H2 -0.01 2.57 1.71; I3 2.56 1.07 2.71; I4 -0.96 -0.48 4.47; Al(s) 0.87 -1.30 0.05; Al(s) -1.51 0.32 0.03; Al(s) 0.07 2.73 0.09; Al(s) 2.51 1.12 0.01"}}, "notes": ["No barrier was sought between the gas and its adsorbed state."], "run_times": ["a search for a fragment's poses with the learned potential PET-MAD (88 atoms): 518 s on 16 vCPUs (Intel Xeon).", "a search for a step's saddles with the learned potential PET-MAD (88 atoms): 1,164 s on 16 vCPUs (AMD EPYC).", "rev-vdW-DF2 search for a saddle and its ends in our DFT code, with the learned potential PET-MAD choosing the steps (88 atoms): 383 s on 16 vCPUs (AMD EPYC).", "rev-vdW-DF2 relaxation of a slab in our DFT code (84 atoms): 53 s on 16 vCPUs (Intel Xeon).", "rev-vdW-DF2 single point on a slab in our DFT code, with a search for lower electronic states, 3 runs (84 to 88 atoms): 37 to 385 s each on 16 vCPUs (AMD EPYC, Intel Xeon).", "r²SCAN+rVV10 single point on a slab in our DFT code, with a search for lower electronic states, 2 runs (84 to 88 atoms): 130 to 308 s each on 16 vCPUs (AMD EPYC, Intel Xeon).", "optB88-vdW single point on a slab in our DFT code, with a search for lower electronic states, 2 runs (84 to 88 atoms): 32 to 73 s each on 16 vCPUs (AMD EPYC, Intel Xeon).", "RPBE single point on a slab in our DFT code, with a search for lower electronic states, 2 runs (84 to 88 atoms): 44 to 62 s each on 16 vCPUs (Intel Xeon).", "searches for saddles and their ends with a learned potential, and not DFT (88 atoms): 19 s on one shared H100.", "rev-vdW-DF2 force constants of an adsorbate by finite differences in our DFT code (88 atoms): 381 s on 16 vCPUs (Intel Xeon)."]}